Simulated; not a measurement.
{"formula": "EuNb2O6", "space_group": "Pnma", "property": "band gap", "method": {"name": "HSE06, without phonons or spin–orbit coupling", "program": "our DFT code", "known_error": "In our tests on three rock-salt chalcogenides of divalent europium, HSE06's gap was 1 to 1.5 eV narrower than the measured one, and we have no test on its other compounds."}, "notes": ["With divalent europium this gap depends on the code: VASP's is usually about 0.3 eV narrower than our DFT code's.", "HSE06's band edges were sought on its k-mesh, at points where the ground state's bands lie at or near their edges, and where its own levels pointed to a narrower gap. So a place that symmetry doesn't fix is usually taken from those bands, and is only rough.", "HSE06 with spin–orbit coupling isn't set up here for magnets.", "Coordinates of k are in the reciprocal axes of the conventional cell.", "The remaining notes are on the crystal's structure and ground state.", "r²SCAN can make the volume of a compound of divalent Eu 5% too small.", "r²SCAN puts europium's filled 4f states too high, so the real gap may be much wider than r²SCAN's.", "r²SCAN can choose the wrong magnetic order, or give one to a crystal that really has none."], "caution": "The crystal's structure or ground state is in some doubt; see the notes after the results.", "structure": {"cell": {"a": 11.141, "b": 7.622, "c": 5.469}, "sites": [["Eu", "4c", 0.0426, 0.25, 0.0434], ["Nb", "8d", 0.1427, 0.5053, 0.5341], ["O", "4c", 0.1458, 0.25, 0.4574], ["O", "4c", 0.3747, 0.25, 0.1462], ["O", "8d", 0.0252, 0.5387, 0.2748], ["O", "8d", 0.2103, 0.0539, 0.8712]], "relaxed_in": "r²SCAN", "starting_structure": "a calculated one from the Materials Project"}, "values": {"band_gap_eV": 0.44, "gap_type": "indirect, but nearly direct", "valence_top_at": "near k = (0, 0.37, 0)", "conduction_bottom_at": "Γ", "least_direct_gap_eV": 0.47, "least_direct_gap_at": "Γ", "band_gap_with_spin_orbit_eV": null}, "ground_state": {"method": "r²SCAN", "program": "our DFT code", "energy_above_hull_meV_per_atom": 0, "band_gap_eV": 0.06, "magnetic_order": "antiferromagnetic"}, "notes_on_the_results": {"notes": ["The remaining notes are on the crystal's structure and ground state.", "The crystal's relaxation began in space group P2_1/c with 36 atoms in the primitive cell, and ended within 0.03 Å of the higher symmetry of space group Pnma.", "Learned potentials relaxed some other structures of this formula and put them higher, and DFT didn't calculate them, so one may still be lower."]}, "run_times": {"this_property": ["Our DFT code, HSE06 single point with band energies, 2 runs (36 atoms, 18 k-points, spin-polarised): 3.0 min (bands at 11 k-points) and 3.2 min (bands at 5 k-points) on 16 vCPUs (AMD EPYC).", "Our DFT code, PBEsol+U single point (36 atoms, 8 k-points, spin-polarised): 24 s on 4 vCPUs (AMD EPYC).", "Our DFT code, HSE06 single point (36 atoms, 18 k-points, spin-polarised): 1.7 min on 16 vCPUs (AMD EPYC).", "Together these used 2.1 vCPU-hours."]}}